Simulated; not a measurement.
{"formula": "Ag2ZnSnS4", "space_group": "I-42m", "property": "Seebeck coefficient against doping and temperature", "of": {"carriers": "holes"}, "method": {"name": "Boltzmann equation at a constant relaxation time, on r²SCAN's bands with spin–orbit coupling", "program": "The DFT code and BoltzTraP2 26.3.1", "known_error": "In our tests on 18 doped crystals with gaps under 1 eV in r²SCAN, it missed 76 measured coefficients by 24 μV/K in the median, and nine in ten by under 100."}, "notes": ["BoltzTraP2 interpolated the bands from 127 k-points that symmetry leaves distinct, and misses further points near the edges by about 2 meV.", "Each mass is that of one parabolic band with as many holes and the same conductivity or Seebeck coefficient. Those are of the holes alone, and count the undoped crystal's own among them.", "The values without an axis are for grains of all orientations side by side.", "While one sign of carrier conducts, the coefficient depends on how the relaxation time changes with energy, and not on its length. The second set of values has scattering in proportion to the density of states, which in doped crystals missed measurements by more, nearly always falling short, and sometimes had the wrong sign.", "Doping only moves the Fermi level in the static crystal's bands, which is crude at 10²¹ per cm³. Phonon drag and polarons are left out, and whether the crystal can be so doped or so heated isn't calculated.", "The remaining notes are on the crystal's structure and ground state.", "A real form can lie above another if it is made at high pressure or temperature. DFT can also misrank two forms, as r²SCAN puts rutile above anatase, and hcp Co above bcc.", "r²SCAN puts Cu's and Ag's filled d levels too high, so such a compound's gap is typically 0.6 to 1.1 eV too narrow, and can close."], "caution": "Some of these results are doubtful; see the notes after them.", "structure": {"cell": {"a": 5.48, "c": 12.211}, "sites": [["Ag", "4d", 0, 0.5, 0.25], ["Zn", "2a", 0, 0, 0], ["Sn", "2b", 0, 0, 0.5], ["S", "8i", 0.2443, 0.2443, 0.1145]], "relaxed_in": "r²SCAN", "starting_structure": "a calculated one from the Materials Project"}, "values": {"net_doping_per_cm3": [1e+18, 1e+19, 1e+20, 1e+21], "seebeck_coefficient_microvolt_per_K": {"300 K": [566, 370, 189, 68], "600 K": [655, 481, 288, 131], "900 K": [-114, 484, 351, 174]}, "seebeck_coefficient_with_scattering_by_density_of_states_microvolt_per_K": {"300 K": [455, 266, 120, 10], "600 K": [80, 380, 201, 47], "900 K": [-382, -256, 237, 91]}, "seebeck_coefficient_by_axis_microvolt_per_K": {"a": {"300 K": [569, 374, 194, 74], "600 K": [660, 490, 298, 140], "900 K": [-133, 488, 362, 183]}, "c": {"300 K": [561, 365, 181, 57], "600 K": [646, 464, 271, 110], "900 K": [-65, 475, 329, 151]}}, "conductivity_over_relaxation_time_1e18_per_ohm_m_s": {"300 K": [0.029, 0.28, 2.8, 22], "600 K": [0.025, 0.24, 2.4, 20], "900 K": [0.1, 0.21, 1.9, 17]}, "conductivity_over_relaxation_time_by_axis_1e18_per_ohm_m_s": {"a": {"300 K": [0.026, 0.26, 2.6, 22], "600 K": [0.024, 0.23, 2.3, 20], "900 K": [0.11, 0.21, 2.0, 18]}, "c": {"300 K": [0.033, 0.33, 3.2, 22], "600 K": [0.026, 0.26, 2.5, 18], "900 K": [0.086, 0.2, 1.9, 15]}}, "undoped_seebeck_coefficient_microvolt_per_K": {"600 K": -388, "900 K": -265}, "undoped_seebeck_coefficient_with_scattering_by_density_of_states_microvolt_per_K": {"600 K": -537, "900 K": -345}, "undoped_seebeck_coefficient_by_axis_microvolt_per_K": {"a": {"600 K": -413, "900 K": -275}, "c": {"600 K": -322, "900 K": -238}}, "undoped_conductivity_over_relaxation_time_1e18_per_ohm_m_s": {"600 K": 0.0086, "900 K": 0.14}, "undoped_conductivity_over_relaxation_time_by_axis_1e18_per_ohm_m_s": {"a": {"600 K": 0.0095, "900 K": 0.15}, "c": {"600 K": 0.007, "900 K": 0.11}}, "undoped_carriers_of_each_sign_per_cm3": {"600 K": 5e+16, "900 K": 9.3e+17}, "fermi_level_below_the_valence_band_top_eV": {"300 K": [-0.09, -0.03, 0.04, 0.18], "600 K": [-0.26, -0.14, -0.02, 0.15], "900 K": [-0.43, -0.28, -0.1, 0.11]}, "conductivity_mass_in_electron_masses": {"300 K": [0.99, 0.99, 1.0, 1.3], "600 K": [1.2, 1.2, 1.2, 1.4], "900 K": [1.4, 1.4, 1.5, 1.7]}, "seebeck_mass_in_electron_masses": {"300 K": [1.8, 1.8, 1.9, 2.3], "600 K": [2.1, 2.1, 2.2, 2.5], "900 K": [2.4, 2.4, 2.4, 2.5]}, "highest_power_factor_over_relaxation_time_1e10_W_per_m_K2_s": {"300 K": 11, "600 K": 33, "900 K": 51}, "doping_at_that_power_factor_per_cm3": {"300 K": 3e+20, "600 K": 1e+21, "900 K": 1e+21}, "seebeck_coefficient_at_that_power_factor_microvolt_per_K": {"300 K": 126, "600 K": 131, "900 K": 174}, "gap_of_these_bands_eV": 0.65}, "ground_state": {"method": "r²SCAN", "program": "dft", "energy_above_hull_meV_per_atom": 20, "magnetic_order": "none"}, "notes_on_the_results": {"notes": ["The undoped crystal's own electrons and holes change the coefficient by 10 μV/K or more up to 10¹⁸ per cm³ at 600 K and up to 10¹⁹ at 900 K, and the second set's often at heavier doping and lower temperature too. Those values, of which some even have their sign reversed, hang on the gap, and on giving electrons and holes the same relaxation time. r²SCAN usually makes a gap too narrow. HSE06 gives these bands a gap of 1.34 eV.", "The bands have a gap of 0.65 eV, against a gap of 0.67 eV without spin–orbit coupling.", "Within 0.3 eV of their top, the valence bands have maxima at Γ (one valley), at Γ (one valley, 0.04 eV lower) and at the zone-boundary point k = (0.5, 0.5, 0) (one valley, 0.25 eV lower). Here k is in the reciprocal axes of the conventional cell. Valleys with a barrier of under 15 meV between them count as one.", "The undoped values hang on the gap, and the coefficient above all on the assumption that electrons and holes have the same relaxation time. At 600 K they hold only for a perfect crystal, since a real one's defects can outnumber so few carriers. At 300 K the gap is too wide for the sums to give them.", "The highest power factor is sought among the dopings of 10¹⁷ to 10²¹ per cm³ that give the coefficient the carriers' own sign, and leave the Fermi level within 0.5 eV of the gap. At 600 and 900 K it is still rising at one of those limits.", "The remaining notes are on the crystal's structure and ground state.", "The crystal lies 20 meV per atom above another structure of this formula, one from Alexandria in space group I-4."]}, "run_times": {"this_property": ["r²SCAN+SOC single point with band energies, 4 runs (8 atoms, 147 k-points): from 17 s (bands at 7 k-points) to 37 s (bands at 87 k-points) on 16 vCPUs (AMD EPYC), summing to 1.7 min.", "BoltzTraP2, band interpolation and Boltzmann transport (8 atoms, 10 bands, 127 irreducible k-points): 8 s on 4 vCPUs (AMD EPYC).", "BoltzTraP2, band interpolation and search for valleys (8 atoms, 10 bands, 127 irreducible k-points): 7 s on 4 vCPUs (AMD EPYC).", "Together these used 28 vCPU-minutes."]}}